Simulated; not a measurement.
{"formula": "SmScO3", "space_group": "Pnma", "property": "the elastic constants, and the bulk, shear and Young's moduli", "method": {"name": "small strains, starting from the crystal as relaxed in r²SCAN+D3", "program": "our DFT code", "run_in": "r²SCAN+D3", "as_run": ["Our DFT code strained the relaxed crystal, in r²SCAN+D3."], "in_general": "The cell is strained slightly along each independent direction, its atoms are relaxed, and the elastic constants are read from the stresses, in the ground state's own method and magnetic order. The moduli are Hill's means for a dense polycrystal at 0 K. They say how a perfect crystal gives at first, and nothing of when it yields or breaks. Our DFT code, VASP or ABINIT gives the forces and stresses, and our own scripts fit the constants to them. Outside our DFT code they also relax the atoms, and they correct VASP's stress for its cutoff.", "caveats": ["Our PAW files hold the 4f electrons of Sm in the core, as those of a trivalent ion, so its 4f moments and levels are left out unless a method treats that shell by name."]}, "notes": ["Our DFT code strained the relaxed crystal, in r²SCAN+D3."], "values": {"bulk_modulus_in_GPa": 181, "shear_modulus_in_GPa": 91, "Young's_modulus_in_GPa": 234}, "structure": {"cell": {"a": 5.759, "b": 7.936, "c": 5.497}, "sites": [["Sm", "4c", 0.0604, 0.25, 0.4827], ["Sc", "4a", 0, 0, 0], ["O", "4c", 0.4546, 0.25, 0.6164], ["O", "8d", 0.197, 0.5609, 0.6949]], "relaxed_in": "r²SCAN+D3", "starting_structure": "a measured one from the Crystallography Open Database"}, "notes_on_the_results": {"notes": ["Elastic constants in GPa (atoms relaxed under strains of about 1%, x along a and y in the plane of a and b): C₁₁ = 318, C₁₂ = 124, C₁₃ = 136, C₂₂ = 267, C₂₃ = 117, C₃₃ = 301, C₄₄ = 90.1, C₅₅ = 88.6, C₆₆ = 110.", "A polycrystal, by Hill's mean: bulk modulus 181 GPa, shear modulus 91.1 GPa, Young's modulus 234 GPa, Poisson's ratio 0.28."]}, "run_times": {"this_calculation": ["Our DFT code, r²SCAN+D3 relaxation in a fixed cell for the elastic constants, 7 runs (20 atoms, 72 k-points): from 6 s (1 step) to 34 s (4 steps) on 16 vCPUs, summing to 1.7 min."]}}